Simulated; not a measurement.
{"formula": "Ba2NiPd3Sb4", "space_group": "P-4m2", "property": "electric field gradients and quadrupole couplings", "method": {"name": "r²SCAN", "program": "our DFT code", "known_error": "In our tests on 74 crystals, 83 quadrupole couplings of various elements lay typically 10% from the measured ones, and within 25% four times in five, though small ones can be far off."}, "notes": ["The gradients are for atoms at rest. Vzz is the tensor's principal value of largest size. A coupling is the size of eQVzz/h, for the isotope's tabulated quadrupole moment Q (Stone, IAEA, INDC(NDS)-0833, 2021). A site's number counts its element's sites in the structure's order.", "Spin–orbit coupling is left out, which can move the gradients at and beside Sb. In our tests it moved some heavy elements' by next to nothing, and Bi's in Bi₂Se₃ by over half.", "The gradient at Ni is less sure than the known error says. In our repeats of gradients over 0.3 × 10²¹ V/m² that passed our other checks, our DFT code's and VASP's sizes differed by over a quarter at 17 of 48 sites of Ni and 12 of 44 of Ir, against 4% of all others."], "caution": "Some of these results are doubtful; see the notes after them.", "structure": {"cell": {"a": 4.725, "c": 10.774}, "sites": [["Ba", "2g", 0, 0.5, 0.2426], ["Ni", "1a", 0, 0, 0], ["Pd", "1b", 0.5, 0.5, 0], ["Pd", "2g", 0, 0.5, 0.6264], ["Sb", "1c", 0.5, 0.5, 0.5], ["Sb", "1d", 0, 0, 0.5], ["Sb", "2g", 0, 0.5, 0.8832]], "relaxed_in": "r²SCAN", "starting_structure": "a calculated one from the Alexandria database"}, "values": {"sites": {"Ba": {"Vzz_1e21_V_per_m2": 1.77, "asymmetry": 0.31, "isotope": "137Ba", "quadrupole_coupling_size_MHz": 10.1, "highest_NQR_line_MHz": 5.12}, "Ni": {"Vzz_1e21_V_per_m2": -0.93, "asymmetry": 0.0, "isotope": "61Ni", "quadrupole_coupling_size_MHz": 3.66, "highest_NQR_line_MHz": 1.83}, "Pd1": {"Vzz_1e21_V_per_m2": 1.5, "asymmetry": 0.0, "isotope": "105Pd", "quadrupole_coupling_size_MHz": 23.9, "highest_NQR_line_MHz": 7.16}, "Pd2": {"Vzz_1e21_V_per_m2": -1.78, "asymmetry": 0.04, "isotope": "105Pd", "quadrupole_coupling_size_MHz": 28.4, "highest_NQR_line_MHz": 8.52}, "Sb1": {"Vzz_1e21_V_per_m2": -23.9, "asymmetry": 0.0, "Vzz_axis": "along c", "isotope": "121Sb", "quadrupole_coupling_size_MHz": 314, "highest_NQR_line_MHz": 94.2}, "Sb2": {"Vzz_1e21_V_per_m2": -24.9, "asymmetry": 0.0, "Vzz_axis": "along c", "isotope": "121Sb", "quadrupole_coupling_size_MHz": 328, "highest_NQR_line_MHz": 98.3}, "Sb3": {"Vzz_1e21_V_per_m2": 4.23, "asymmetry": 0.84, "Vzz_axis": "along c (towards a neighbouring Pd)", "isotope": "121Sb", "quadrupole_coupling_size_MHz": 55.5, "highest_NQR_line_MHz": 15.1}}}, "ground_state": {"method": "r²SCAN", "program": "our DFT code", "energy_above_hull_meV_per_atom": 25, "magnetic_order": "none"}, "notes_on_the_results": {"notes": ["By Löwdin's projections, Sb1's p orbital along the axis of Vzz holds 1.28 electrons, and the two across it 1.04 each on average; Sb2's p orbital along the axis of Vzz holds 1.29 electrons, and the two across it 1.03 each on average; Sb3's p orbital along the axis of Vzz holds 1.19 electrons, and the two across it 1.22 each on average. These counts move charge from anions to cations, so they compare only between sites with like neighbours, and to about 0.03 electron. In our tests such counts followed large changes of a gradient, but not always those of about 10%.", "The gradient at Pd1 and Pd2 is what is left of large parts that cancel. In our repeats of gradients over 0.3 × 10²¹ V/m² that passed our other checks, our DFT code's and VASP's sizes differed by over a quarter at 3 of 36 sites of Pd and 12 of 55 of Pt.", "At Ba, Ni, Pd1 and Pd2, a coarser mesh of k-points may change the gradient by up to a quarter, or by 0.04 × 10²¹ V/m² where it is small.", "Where the asymmetry is near 1, Vzz's sign and axis say little."]}, "run_times": {"this_property": ["Our DFT code, r²SCAN single point with electric field gradients (10 atoms, 1,620 k-points): 38 s on 16 vCPUs (AMD EPYC).", "Our DFT code, r²SCAN single point with electric field gradients (10 atoms, 768 k-points): 83 s on 4 vCPUs (AMD EPYC).", "Our DFT code, r²SCAN single point (10 atoms, 384 k-points): 62 s on 4 vCPUs (AMD EPYC).", "Together these used 20 vCPU-minutes."]}}